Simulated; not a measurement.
{"formula": "Mg3Pd4Ga2", "space_group": "P-3m1", "property": "optical response and colour of a metal", "method": {"name": "r²SCAN", "program": "dft", "known_error": "In our tests on 21 metals, its reflectance near 633 nm missed the measured one by 4 percentage points in the median, but by 19 to 28 in copper, TiN and AuAl₂, and in an earlier test by 38 in VN."}, "notes": ["The spectrum is that of independent particles, without local fields or spin–orbit coupling. The free electrons' damping isn't calculated, but taken as 0.1 eV. The transitions between bands are smeared by 0.1 eV, and their lifetimes, which would smooth peaks and dips, are left out.", "A reflectance is a flat surface's at normal incidence, and the colour is that of its mirror reflection in daylight. They and ε are means over polarisations. The film is free-standing and has that mean ε, and the sunlight is AM1.5G. The sphere is far smaller than the wavelength, and a value for a range is a mean over photon energy. The dip is the lowest clear local minimum from 390 to 750 nm, and its place is only rough.", "The lowest plasmon is taken as the first energy at which ε₁ rises through zero with an ε₂ under 2, or under 5 if that zero is sharp. The strongest peak of energy loss can lie far higher. Over 8 eV ε₁ often grazes zero, so the plasmon can be many eV wide, and another zero could have counted. Its energy hasn't been tested against measurement."], "structure": {"cell": {"a": 4.384, "c": 8.334}, "sites": [["Mg", "1a", 0, 0, 0], ["Mg", "2d", "1/3", "2/3", 0.4259], ["Pd", "2c", 0, 0, 0.3243], ["Pd", "2d", "1/3", "2/3", 0.1068], ["Ga", "2d", "1/3", "2/3", 0.7879]], "relaxed_in": "r²SCAN", "starting_structure": "a calculated one from the Alexandria database"}, "values": {"unscreened_plasma_energy_of_free_electrons_eV": 6.54, "least_unscreened_plasma_energy_over_polarisations_eV": 5.42, "polarisation_of_plasmon_and_onset": "across c", "lowest_plasmon_eV": 14.63, "interband_onset_eV": null, "reflectance_percent": {"450 nm": 31, "550 nm": 56, "633 nm": 68, "650 nm": 71}, "permittivity_at_633_nm": {"ε1": -7.7, "ε2": 5.9}, "dip_in_reflectance": {"wavelength_nm": 460, "reflectance_percent": 31}, "interband_ε2": {"0.5 eV": 73, "0.75 eV": 31, "1 eV": 14, "1.25 eV": 7.5, "1.5 eV": 5.2, "2 eV": 5.4, "3 eV": 7.7, "5 eV": 6.3}, "plasmonic_quality_−ε1/ε2_at_633_nm": 1.3, "colour_CIELAB": {"L*": 79, "a*": 4, "b*": 26, "C*": 26}, "sunlight_absorbed_by_an_opaque_piece_percent": 29, "daylight_through_a_10_nm_film_percent": 55, "width_of_hyperbolic_range_eV": 0.0, "absorption_of_a_small_sphere_in_water_um2_per_um3": {"400 to 700 nm": 33, "700 to 1350 nm": 3.1}, "mean_interband_ε2_from_800_to_2500_nm": 21}, "ground_state": {"method": "r²SCAN", "program": "dft", "energy_above_hull_meV_per_atom": 35, "magnetic_order": "none"}, "notes_on_the_results": {"notes": ["The free electrons' plasma energy is 6.54 eV (7.0 across c and 5.4 along c). The plasmon is given for light polarised across c, where the crystal conducts best. That polarisation's ε₁ first rises through zero at 2.68 eV, but with an ε₂ of 5.3 that is too damped to count as a plasmon. The lowest zero that is sharp, or has little loss, is the plasmon at 14.63 eV.", "Up to 8 eV, the mean ε₂ of the transitions between bands has a local peak of 9.8 at 4.0 eV. For light polarised across c, the ε₂ of the transitions between bands is already over 1 at 0.3 eV, the lowest energy that is looked at, so no onset is given. A clear window, in which it stays under 1 just above the plasmon, is looked for only where the plasmon lies under 5 eV.", "At 633 nm, depending on the polarisation, it reflects 72% across c and 62% along c, a contrast of 10 points.", "Between 0.5 and 5 eV, a small sphere of it in water absorbs with its most prominent peak at 2.40 eV, where its cross-section for each volume is 50 μm² per μm³ and ε is −3.2 + 4.6i for the polarisation that absorbs most. By 5 eV that cross-section has risen further, to 80. The sphere's plasmon needs ε₁ near −3.5 and a small ε₂.", "From 7.24 eV to 7.84 eV, ε₁ is negative for one polarisation and positive for another, and that is the widest of several such stretches. But to count as hyperbolic it has to be larger in size than ε₂ in both, and no such range is 0.05 eV wide. Within that stretch it comes nearest at 7.48 eV, where ε is 0.21 + 3.9i across c and −0.40 + 3.8i along c.", "The remaining notes are on the crystal's structure and ground state.", "The crystal's relaxation began in space group C2/m with 9 atoms in the primitive cell, and ended within 0.03 Å of the higher symmetry of space group P-3m1."]}, "run_times": {"this_property": ["r²SCAN single point with independent-particle optics (9 atoms, 432 k-points, 108-point k-mesh for the optics, 130 bands, k·p interpolation between the k-points): 2.4 min on 4 vCPUs (AMD EPYC)."]}}